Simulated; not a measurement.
{"formula": "Ce3Sn5", "space_group": "Cmcm", "property": "electric field gradients and quadrupole couplings", "method": {"name": "r²SCAN", "program": "dft", "known_error": "In our tests on 74 crystals, none a known magnet or with a U, 83 quadrupole couplings lay typically 10% from the measured ones, but small ones can be far off, and in four salts with nearly degenerate d orbitals Fe's Mössbauer splittings were mostly 1.6 to 3 times too large."}, "notes": ["The gradients are for atoms at rest. Vzz is the tensor's principal value of largest size. A site's number counts its element's sites in the structure's order.", "Spin–orbit coupling is left out, which can move the gradients at and beside Ce and Sn. In our tests it moved some heavy elements' by next to nothing, and Bi's in Bi₂Se₃ by over half.", "The remaining notes are on the crystal's structure and ground state.", "r²SCAN leaves the 4f electron of trivalent Ce at the Fermi level, which can make an insulator a metal. A partly filled 4f shell has several states in r²SCAN, and a calculation can end in one that is up to 0.1 eV per atom above the lowest.", "r²SCAN can give a metal moments that are too large, or that the real one lacks, and can choose the wrong order."], "caution": "Some of these results are doubtful; see the notes after them.", "structure": {"cell": {"a": 10.355, "b": 8.305, "c": 10.537}, "sites": [["Ce", "4c", 0, 0.1357, 0.25], ["Ce", "8e", 0.2971, 0, 0], ["Sn", "4c", 0, 0.5249, 0.25], ["Sn", "8f", 0, 0.1821, 0.5476], ["Sn", "8g", 0.21, 0.7833, 0.25]], "relaxed_in": "r²SCAN", "starting_structure": "a calculated one from the Materials Project"}, "values": {"sites": {"Ce1": {"Vzz_1e21_V_per_m2": null}, "Ce2": {"Vzz_1e21_V_per_m2": null}, "Sn1": {"Vzz_1e21_V_per_m2": -12.9, "asymmetry": 0.59, "Vzz_axis": "along c"}, "Sn2": {"Vzz_1e21_V_per_m2": 15.6, "asymmetry": 0.87, "Vzz_axis": "towards a neighbouring Sn"}, "Sn3": {"Vzz_1e21_V_per_m2": 9.37, "asymmetry": 0.75, "Vzz_axis": "at 20° to its shortest bond (to Sn)"}}}, "ground_state": {"method": "r²SCAN", "program": "dft", "energy_above_hull_meV_per_atom": 6, "magnetic_order": "ferromagnetic", "kind_of_order_is_decided_in_this_method": false}, "notes_on_the_results": {"notes": ["In 10²¹ V/m², Vzz comes out as −2.15 (asymmetry 0.46) at Ce1 and +1.2 (asymmetry 0.63) at Ce2. That isn't given as a value, since the f shell may be partly filled, and this calculation can't be relied on for which of its orbitals are filled.", "By Löwdin's projections, Sn1's p orbital along the axis of Vzz holds 1.00 electrons, and the two across it 0.84 each on average; Sn2's p orbital along the axis of Vzz holds 0.77 electrons, and the two across it 0.97 each on average; Sn3's p orbital along the axis of Vzz holds 0.82 electrons, and the two across it 0.96 each on average. These counts move charge from anions to cations, so they compare only between sites with like neighbours, and to about 0.03 electron. In our tests an imbalance of under 0.2 electron followed the gradient poorly.", "The gradients are those of the magnetic state, whose order, uneven filling of the orbitals or slight distortion can give a site a gradient or an asymmetry that the structure's symmetry forbids. Where it makes a site's atoms differ, the largest is given. Vzz runs from +14.9 to +15.6 at Sn2 and from +1.06 to +1.20 at Ce2.", "Where the asymmetry is near 1, Vzz's sign and axis say little.", "The remaining notes are on the crystal's structure and ground state.", "The magnetic order is undecided, since the lowest states are too close to rank with confidence."]}, "run_times": {"this_property": ["r²SCAN single point with electric field gradients, 2 runs (16 atoms, spin-polarised): 4.5 min (192 k-points) and 10 min (432 k-points) on 16 vCPUs (AMD EPYC).", "r²SCAN single point (16 atoms, 192 k-points, spin-polarised): 4.7 min on 16 vCPUs (AMD EPYC).", "Together these used 5.2 vCPU-hours."]}}